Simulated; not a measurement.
{"formula": "RbPmTe2", "space_group": "R-3m", "property": "Bader charges", "method": {"name": "r²SCAN+rVV10, with Bader's analysis of the density", "program": "our DFT code", "known_error": "In our tests on ten compounds of lanthanides with 4f in the core, our DFT code's charge on the lanthanide was 0.03 to 0.08 e higher than VASP's, and no other element's differed by more."}, "notes": ["A Bader charge is not an oxidation state: in a salt it's usually smaller, and in an alloy it also counts how the atoms share the space.", "Our own script averages the atoms' charges, and gives any maximum of the density on a bond between two like atoms of a non-metal or metalloid to those atoms.", "The values leave out spin–orbit coupling.", "The remaining notes are on the crystal's structure and ground state.", "Pm is calculated as trivalent, with its 4f electrons held in the core, so their moment and levels are left out. Its PAW file is pslibrary's, regenerated with an added f projector that was set by agreement with VASP.", "The gap in r²SCAN+rVV10 is typically 20 to 30% too narrow, by our tests.", "With spin–orbit coupling a gap in r²SCAN+rVV10 is usually too narrow, so it needn't be nearer the real one than the gap without.", "The ground state's values with spin–orbit coupling are our DFT code's without it, plus the changes that VASP finds in r²SCAN, since our DFT code can't add it with our PAW files that hold 4f electrons in the core."], "caution": "The crystal's structure or ground state is in some doubt; see the notes after the results.", "values": {"mean_charges_e": {"Rb": 0.78, "Pm": 1.78, "Te": -1.28}, "mean_basin_volumes_Å3": {"Rb": 29.8, "Pm": 20.9, "Te": 51.4}}, "structure": {"cell": {"a": 4.58, "c": 25.342}, "sites": [["Rb", "3a", 0, 0, 0], ["Pm", "3b", 0, 0, 0.5], ["Te", "6c", 0, 0, 0.2356]], "relaxed_in": "r²SCAN+rVV10", "starting_structure": "a calculated one from the Alexandria database"}, "ground_state": {"method": "r²SCAN+rVV10", "program": "our DFT code", "energy_above_hull_meV_per_atom": 0, "magnetic_order_without_4f_moments": "none"}, "notes_on_the_results": {"notes": ["The remaining notes are on the crystal's structure and ground state.", "The ground state's band edges weren't searched for again with spin–orbit coupling, so its gap with that may be too wide."]}, "run_times": {"this_property": ["Our DFT code, r²SCAN+rVV10 single point with Bader charges (4 atoms, 256 k-points): 23 s on 4 vCPUs (Intel Xeon)."]}}